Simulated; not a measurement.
{"property": "adsorption energy", "adsorbate": "H2", "adsorbate_name": "hydrogen", "adsorbate_formula": "H2", "surface": "Ru(0001), with a full layer of H in fcc hollows", "series": ["Adsorption of light diatomic gases on Ru(0001), with a full layer of H in fcc hollows, changing the molecule", "Adsorption of H2 on Ru(0001), changing how the surface is ended"], "definition": "The energy of the slab with one adsorbate, less those of the relaxed clean slab and the free adsorbate, so that a negative one means binding. It has no zero-point, thermal or spin–orbit term.", "method": "Plane-wave PAW DFT, with a dipole correction and Gaussian smearing of 0.2 eV, extrapolated to none. r²SCAN+rVV10 relaxed the slabs at a cutoff of 570 eV with a shifted 2×2 mesh, and their energies are single points with a shifted 3×3 mesh. rev-vdW-DF2 and vdW-DF2 each relaxed the lowest structure and its references again, with no search of its own (so a looser form may be lower in it) and with the slab scaled to its own lattice, at 510 eV (570 for vdW-DF2). The free adsorbate is in a box, at Γ with 0.01 eV of smearing. The DFT code's cutoffs are the middle of a smooth edge, and its single points have its search for lower electronic states. The slab's runs have no spin.", "slab": "The slab was cut from the bulk crystal, with 4 atomic layers. The lowest 2 are held at the bulk's places. Its cell has 64 Ru and 16 H, and one adsorbate on one side, which is 0.99 per nm².", "search": "The learned potential PET-MAD with D3 and another learned potential proposed poses from 208 starts and 24 further moves. DFT took a few steps in 8 trials, and went on to relax 4. The search was for the whole molecule, and didn't look for its reactions, whose products may lie much lower. Starts were put in contact, so a barrier may lie between the gas and a structure here.", "known_errors": "This sort of face wasn't checked against measurements. On others r²SCAN+rVV10 mostly bound small adsorbates too strongly, with mean errors of 23% for atoms, radicals and CO on bare metals, 31% for other molecules there and 41% on bare conducting compounds. Against the RPA on its own structures, on Cu, Ru, Mo and TiN, r²SCAN+rVV10 bound molecules more strongly by 0.42 eV on average (44%, in 38 cases), and atoms and radicals by 0.45 eV (12%, in 17). rev-vdW-DF2 did so by 21% and 13%. In 70 random cases, two searches that were at least as thorough as this one differed by over 0.05 eV in five (by up to 1.2 eV, or about 50%), and in a sixth only one of them found a minimum with the molecule whole. So a lower structure is missed in a few per cent or more. In 25 cases, 1.3 to 2 times the area moved the energy by 0.02 eV on average (1%), and 0.19 at most. On ten metallic faces two more held layers moved CO's and O's energies by 0.06 eV on average (2%), and by 0.13 at most.", "adsorption_energy_eV": {"r²SCAN+rVV10": -0.04, "rev-vdW-DF2": -0.05, "vdW-DF2": -0.05}, "agreement": "The 3 functionals agree on the sign. They span 0.01 eV, where r²SCAN+rVV10's value is nearly zero.", "in_r²SCAN+rVV10": {"geometry": {"about": "A bond here is a distance within 0.4 Å of the sum of two covalent radii, or 0.3 Å with H.", "binding": "No atom of it is within bonding distance of the surface, and it has no ordinary hydrogen bond.", "pair_that_comes_nearest_to_a_bond_ang": {"adsorbate H to surface Ru": 3.38}, "height_of_its_lowest_H_over_the_outermost_Ru_ang": 3.38, "its_most_changed_bonds_free_and_adsorbed_ang": {"H–H": [[0.741, 0.743]]}, "largest_move_in_the_slab_but_for_H_ang": {"Ru": 0.0}, "shortest_distance_to_its_periodic_images_ang": 10.79}, "parts_of_the_energy_eV": {"straining_the_slab": 0.0, "straining_the_adsorbate": 0.0, "joining_the_two_in_those_shapes": -0.04}, "rVV10's_term_within_the_whole_eV": -0.04, "bader_charges_e": {"net_on_the_adsorbate's_atoms": -0.01}, "dipole_of_the_free_adsorbate_debye": 0.0, "work_function_clean_and_covered_eV": [5.08, 5.07], "d_band_centre_of_the_clean_site_from_the_fermi_level_eV": {"Ru": -1.82}, "vibrations": {"about": "Harmonic and unscaled. The slab is fixed. Modes against the surface are rough, and those under 100 cm⁻¹ aren't listed.", "free_per_cm": [4434], "adsorbed_per_cm": [4392, 133, 122, 121], "change_of_zero_point_energy_on_adsorption_eV": 0.02}, "structure": {"about": "In Å, from the slab's nearest atom, with z along the outward normal.", "cell_ang": [[10.788, 0.0, 0.0], [-5.394, 9.343, 0.0], [0.0, 0.0, 24.0]], "adsorbate": ["H 1.31 0.81 3.09", "H 1.30 0.80 2.34"], "nearest_atoms_of_the_slab": ["H 0.00 0.00 0.00", "H 1.35 2.34 0.00", "H 2.70 0.00 0.00", "Ru 1.35 0.78 -1.03", "H -1.35 2.34 0.00", "H 1.35 -2.34 0.00", "H 4.05 2.34 0.00", "Ru -1.35 0.78 -1.03", "Ru 0.00 3.12 -1.03", "Ru 0.00 -1.55 -1.03"]}}, "as_the_other_functionals_relaxed_it": {"rev-vdW-DF2": {"lattice_longer_by_percent": 0.5, "distance_from_its_H_to_Ru_ang": 3.52}, "vdW-DF2": {"lattice_longer_by_percent": 3.6, "distance_from_its_H_to_Ru_ang": 3.51}}, "orbital_levels_from_the_vacuum_eV": {"about": "An empty level within 1.2 eV of the vacuum is left out.", "r²SCAN+rVV10": {"free_adsorbate": {"highest_filled": -10.78}}}, "runs_below": "They are those on the slab with its adsorbate, and any that ran out of memory. The references' had like inputs, and are left out with their warnings. The first steps were stopped after six on purpose, which the DFT code can call a failure.", "run_times": ["relaxations with a learned potential, and not DFT (82 atoms): 11 s on one shared H100.", "search for poses with the learned potential PET-MAD-S 1.6.0 and D3 (82 atoms): 524 s on 16 vCPUs (AMD EPYC).", "r²SCAN+rVV10 first steps from several poses in the DFT code, 2 runs (82 atoms): 591 to 618 s each on 8 vCPUs (AMD EPYC).", "r²SCAN+rVV10 relaxation, 3 runs (82 atoms): 62 to 92 s each on 8 vCPUs (AMD EPYC).", "r²SCAN+rVV10 forces at displaced structures, for vibrations, in the DFT code (82 atoms): 964 s on 8 vCPUs (AMD EPYC).", "r²SCAN+rVV10 single point, 4 runs (82 atoms): 406 to 589 s each on 8 vCPUs (AMD EPYC).", "rev-vdW-DF2 relaxation (82 atoms): 163 s on 8 vCPUs (AMD EPYC).", "rev-vdW-DF2 single point (82 atoms): 72 s on 8 vCPUs (AMD EPYC).", "vdW-DF2 relaxation (82 atoms): 361 s on 8 vCPUs (AMD EPYC).", "vdW-DF2 single point (82 atoms): 108 s on 8 vCPUs (AMD EPYC)."]}